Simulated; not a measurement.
{"formula": "K2PbCoCl6", "space_group": "P-1", "property": "refractive index and optical absorption", "method": {"name": "r²SCAN+U+rVV10 by independent particles, moved to HSE06's gap, without excitons, local fields, phonons or spin–orbit coupling", "program": "dft", "known_error": "We have no test on magnets, and in our tests on 54 other crystals with direct gaps over 1.2 eV, it missed the refractive index measured below the gap by 3% on average."}, "notes": ["In a magnet one shift for all transitions is crude, and those within an ion's own shell, which colour many such crystals, are missing. If p, d or f levels of Pb form a band edge, spin–orbit coupling mixes them, which can brighten a weak or forbidden transition, though not one that parity forbids, and can shrink the spread between polarisations.", "Spin–orbit coupling, which is left out, narrows the band gap by an estimated 0.06 eV, and may move the onsets by as much.", "The onsets share the error of HSE06's gap. In our tests on 44 magnetic insulators of 3d metals, HSE06 missed the measured gap, mostly an edge of absorption, by 0.7 eV on average, and was usually too wide.", "The remaining notes are on the crystal's structure and ground state.", "In our tests on five chlorides and bromides, the gap in r²SCAN with a U was up to 1.5 eV too narrow.", "r²SCAN+U+rVV10 can choose the wrong magnetic order, or give one to a crystal that really has none."], "values": {"refractive_index_at_long_wavelengths": 1.83, "electronic_permittivity": 3.34, "refractive_index_at_589_nm": 1.87, "refractive_index_at_589_nm_by_polarisation": {"at 44° from b": 1.86, "at 15° from c": 1.87, "at 48° from b": 1.89}, "birefringence_at_long_wavelengths": 0.026, "birefringence_at_589_nm": 0.029, "abbe_number": 25, "onset_of_direct_absorption_at_1_per_μm_eV": 4.2, "onset_above_band_gap_eV": 0.49, "onset_of_direct_absorption_at_10_per_μm_eV": 4.42, "direct_absorption_at_589_nm_per_μm": 0, "efficiency_of_an_ideal_solar_cell_0.5_μm_thick_by_direct_absorption_percent": 0.1}, "structure": {"cell": {"a": 7.196, "b": 7.313, "c": 7.123, "alpha": 90.31, "beta": 119.35, "gamma": 118.81}, "sites": [["K", "2i", 0.5051, 0.2716, 0.7468], ["Pb", "1a", 0, 0, 0], ["Co", "1g", 0, 0.5, 0.5], ["Cl", "2i", 0.005, 0.3368, 0.7995], ["Cl", "2i", 0.0712, 0.8262, 0.7], ["Cl", "2i", 0.4651, 0.6829, 0.6918]], "relaxed_in": "r²SCAN+U+rVV10 (U = 2.3 eV on Co)", "starting_structure": "a calculated one from the Alexandria database"}, "ground_state": {"method": "r²SCAN+U+rVV10", "program": "dft", "energy_above_hull_meV_per_atom": 47, "magnetic_order": "antiferromagnetic"}, "notes_on_the_results": {"notes": ["Every transition is moved up by 0.92 eV, which makes the least direct gap 3.82 eV, as in HSE06. The band gap in HSE06 is 3.70 eV, and without phonons nothing is absorbed between the two.", "The transition across r²SCAN+U+rVV10's least direct gap is weak: its Kane energy 2|p|²/m is 0.04 eV, as a mean over polarisations. The first transition at that point whose mean Kane energy is 1 eV or more lies 1.62 eV higher.", "Direct absorption that is under 1 per μm, but can still matter in a thick piece, begins at the least direct gap of 3.82 eV.", "Some polarisation reaches 1 per μm at 3.90 eV, and at 4.36 eV all of them do, a spread of 0.47 eV. The first polarisation lies at 48° from c and the last at 13° from c, 35° apart. In between, the strongest absorption falls back to 0.99 per μm, at 4.10 eV.", "Up to 11 eV, the mean ε₂, smoothed by 0.1 eV, has peaks of 1.4 at 4.5 eV, 3.4 at 5.7 eV, 4.5 at 6.6 eV and 4.2 at 10.5 eV."]}, "run_times": {"this_property": ["HSE06 single point with band energies (20 atoms, 18 k-points, bands at 7 k-points, spin-polarised): 2.6 min on 32 vCPUs (Intel Xeon).", "r²SCAN+U+rVV10 single point with independent-particle optics (20 atoms, 75 k-points, 198 bands, k·p interpolation between the k-points, spin-polarised): 2.9 min on 16 vCPUs (Intel Xeon).", "r²SCAN+U+rVV10 single point with independent-particle optics (20 atoms, 75 k-points, 1 k-point for the optics, 52 empty bands, spin-polarised): 3.9 min on 16 vCPUs (Intel Xeon).", "Together these used 3.2 vCPU-hours."]}}